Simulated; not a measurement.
{"formula": "Cs2K3TlCl6", "space_group": "C2/m", "property": "effective masses", "method": {"name": "r²SCAN+rVV10 without spin–orbit coupling or phonons, as the bare bands' conductivity masses, averaged over each edge's carriers at 300 K", "program": "The DFT code and BoltzTraP2 26.3.1"}, "notes": ["A carrier's mass is the harmonic mean over directions.", "The distance to the next band is the least at one k-point, among the states within 0.1 eV of the edge.", "Spin–orbit coupling on its heavy atoms can change the masses markedly.", "Coordinates of k are in the reciprocal axes of the conventional cell.", "The remaining notes are on the crystal's structure and ground state.", "Without spin–orbit coupling, the gap in r²SCAN+rVV10 of a halide of Tl or Pb is typically about 10% too narrow.", "With spin–orbit coupling a gap in r²SCAN+rVV10 is usually too narrow, so it needn't be nearer the real one than the gap without."], "caution": "Some of these results are doubtful; see the notes after them.", "structure": {"cell": {"a": 20.099, "b": 4.54, "c": 9.263, "beta": 104.74}, "sites": [["Cs", "4i", 0.3343, 0, 0.1686], ["K", "2a", 0, 0, 0], ["K", "4i", 0.3333, 0, 0.6636], ["Tl", "2c", 0, 0, 0.5], ["Cl", "4i", 0.1593, 0, 0.1019], ["Cl", "4i", 0.1676, 0, 0.5635], ["Cl", "4i", 0.4931, 0, 0.7496]], "relaxed_in": "r²SCAN+rVV10", "starting_structure": "a calculated one from the Alexandria database"}, "values": {"electron_mass_mₑ": 1.1, "electron_masses_by_direction_mₑ": {"along b": 0.61, "normal to the ab plane": 1.2, "along a": 3.0}, "electron_density_of_states_mass_mₑ": 1.1, "effective_density_of_conduction_states_at_300_K_per_cm3": 3e+19, "conduction_bottom_at": "zone-boundary point k = (0, 0, 0.5)", "distance_to_the_next_conduction_band_eV": 0.44, "hole_mass_mₑ": 5.0, "hole_masses_by_direction_mₑ": {"at 19° from [10−1]": 3.2, "at 23° from [101]": 5.7, "along b": 8.9}, "hole_density_of_states_mass_mₑ": 5.1, "effective_density_of_valence_states_at_300_K_per_cm3": 2.9e+20, "valence_top_at": "zone-boundary point k = (1, 0, −0.5)", "distance_to_the_next_valence_band_eV": 0.63}, "ground_state": {"method": "r²SCAN+rVV10", "program": "dft", "energy_above_hull_meV_per_atom": 32, "magnetic_order": "none"}, "notes_on_the_results": {"on_the_method": {"known_error": "We have no test on bands as narrow as its holes', whose masses depend strongly on the functional, and whose real carriers often hop as small polarons."}}, "run_times": {"this_property": ["r²SCAN+rVV10 single point with band energies, 5 runs (12 atoms, 24 k-points): from 8 s (bands at 40 k-points) to 20 s (bands at 320 k-points) on 16 vCPUs, summing to 58 s.", "BoltzTraP2, band interpolation and Boltzmann transport (12 atoms, 2 bands, 440 irreducible k-points): 3 s on 4 vCPUs (AMD EPYC).", "Together these used 16 vCPU-minutes."]}}